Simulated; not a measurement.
{"formula": "Y6Fe", "space_group": "Pnma", "property": "magnetic ground state among collinear orders", "method": {"name": "r²SCAN", "program": "dft", "known_error": "On metals of V to Ni other than oxides and halides in our tests, it told rightly whether a magnet has a net moment or is an antiferromagnet in 82 of 96, made strong magnets' net moments 14% too large on average, and gave moments to 13 of 22 that have no magnetic order. Its competing phases and elements may have used any of our builds. Put on one zero, their energies agreed within 0.13 meV per atom in nine of ten, but about one magnetic run in fifty ended in another state."}, "notes": ["The moments are spins alone, and a site's is that within a sphere whose radius is about 0.4 of its atom's shortest bond.", "A label such as Y1 counts that element's sites, in the structure's order.", "r²SCAN puts the magnetic metals Cr, Fe and Co too low in energy beside many of their compounds, so one that has been made can seem unstable, most of all where that element is among its competing phases.", "Plain r²SCAN's moments in the antiferromagnetic metals that we tested were about right where the measured ones are large, but 1 to 2 μB too high where those are about 2 μB or less. Plain r²SCAN also gives moments, small or large, to many metals that have no magnetic order."], "caution": "Some of these results are doubtful; see the notes after them.", "structure": {"cell": {"a": 12.103, "b": 11.077, "c": 6.386}, "sites": [["Y", "4c", 0.0041, 0.25, 0.2362], ["Y", "4c", 0.2522, 0.25, 0.9245], ["Y", "8d", 0.0009, 0.5766, 0.2527], ["Y", "8d", 0.2456, 0.5793, 0.9112], ["Fe", "4c", 0.1255, 0.25, 0.5823]], "relaxed_in": "r²SCAN", "starting_structure": "a calculated one from the Alexandria database"}, "values": {"magnetic_order": "antiferromagnetic", "kind_of_order_is_decided_in_this_method": true, "net_moment_μB_per_formula_unit": 0.0, "site_moments_μB": {"Y1": [0.18, -0.18, 0.0], "Y2": [0.1, -0.1, 0.05, -0.05], "Y3": [0.17, -0.17, 0.02, -0.02], "Y4": [0.16, -0.16, 0.12, -0.12], "Fe": [1.33, -1.33]}, "list_of_orders": [{"order": "the ground state's order (spins opposed in all of the Fe–Fe pairs at 6.39 Å and half at 6.42 Å)", "energy_meV_per_magnetic_atom": -20}, {"order": "spins opposed in 3/4 of the Fe–Fe pairs at 6.39 Å and half at 6.42 Å", "energy_meV_per_magnetic_atom": -2.3}, {"order": "parallel spins on Fe", "energy_meV_per_magnetic_atom": 0}, {"order": "spins opposed in none of the Fe–Fe pairs at 6.39 Å and all at 6.42 Å", "energy_meV_per_magnetic_atom": 0.7}]}, "ground_state": {"method": "r²SCAN", "program": "dft", "energy_above_hull_meV_per_atom": 119}, "notes_on_the_results": {"notes": ["By their coarse meshes of k-points, the list's energies can be several meV off.", "Spins are opposed in all of the Fe–Fe pairs at 6.39 Å and in all at 6.40 Å.", "This is the lowest state found from 18 collinear starts. The list's distances and energies, per Fe, are from rougher runs with fewer k-points, on the structure relaxed from parallel spins. With the two compared states relaxed and with the full k-points, this state lies 26 meV per Fe below the state whose large Fe spins are parallel. The list leaves out further states, from +5.5 up.", "In its magnetic order, a distortion strains the crystal by up to 0.4% and shifts atoms by up to 0.02 Å, which is averaged out in the structure that is given."]}}